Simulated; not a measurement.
{"formula": "Sc4InSbN2", "space_group": "P-6m2", "property": "relaxed structure and formation energy", "method": {"name": "r²SCAN", "program": "dft", "known_error": "On compounds other than oxides and halides in our tests, it missed measured formation enthalpies by 0.06 eV per atom and volumes by 1.6% on average. Its competing phases and elements may have used any of our builds. Put on one zero, their energies agreed within 0.13 meV per atom in nine of ten, but about one magnetic run in fifty ended in another state."}, "notes": ["A learned potential took the relaxation's first steps, and DFT finished it. No distortion of lower symmetry was looked for, except any that an order of spins or orbitals brings, so the crystal may be unstable against one.", "The values with spin–orbit coupling rest on a further run, with no atom moved. All the others leave it out.", "The hull is built from a list of measured and predicted phases of these elements, in the same method. Most of those were relaxed by a learned potential and then loosely by DFT, which in a few left the potential's cell as it was.", "In our tests the cohesive energies of 22 transition metals missed by 0.4 eV per atom on average, and a compound carries its elements' errors in proportion.", "The states at the Fermi level are averaged over about 0.1 eV.", "A label such as Sc1 counts that element's sites, in the structure's order.", "Our list of phases has no other structure of this formula, so none was compared."], "structure": {"cell": {"a": 3.306, "c": 14.374}, "sites": [["Sc", "2g", 0, 0, 0.337], ["Sc", "2h", "1/3", "2/3", 0.1728], ["In", "1a", 0, 0, 0], ["Sb", "1d", "1/3", "2/3", 0.5], ["N", "2i", "2/3", "1/3", 0.2561]], "relaxed_in": "r²SCAN", "before_relaxation": {"source": "a calculated one from the Open Quantum Materials Database", "space_group": "P-6m2", "cell": {"a": 3.303, "c": 14.402}, "sites": [["Sc", "2g", 0, 0, 0.3367], ["Sc", "2h", "1/3", "2/3", 0.1722], ["In", "1a", 0, 0, 0], ["Sb", "1d", "1/3", "2/3", 0.5], ["N", "2i", "2/3", "1/3", 0.2548]]}}, "values": {"formation_energy_eV_per_atom": -1.374, "energy_above_hull_meV_per_atom": 138, "cohesive_energy_eV_per_atom": 5.2, "band_gap_eV": 0.0, "states_at_fermi_level_per_eV_per_atom": 0.48, "unenhanced_sommerfeld_coefficient_mJ_per_K2_per_mol_of_atoms": 1.13, "density_g_per_cm3": 5.42, "volume_Å3_per_atom": 17.01, "magnetic_order": "none", "formation_energy_with_spin_orbit_eV_per_atom": -1.375, "band_gap_with_spin_orbit_eV": 0.0, "states_at_fermi_level_with_spin_orbit_per_eV_per_atom": 0.48, "dimensions_of_bonding": 3, "is_polar": false, "nearest_neighbours_Å": {"Sc–N": 2.23, "Sc–Sb": 3.02, "Sc–In": 3.13}, "neighbours": {"Sc1": "3 N at 2.23 Å, 3 Sb at 3.02 Å and 9 Sc (3 at 3.03 and 6 at 3.31 Å)", "Sc2": "3 N at 2.25 Å, 9 Sc (3 at 3.03 and 6 at 3.31 Å) and 3 In at 3.13 Å", "In": "6 Sc at 3.13 Å and 6 In at 3.31 Å [anticuboctahedron]", "Sb": "6 Sc at 3.02 Å and 6 Sb at 3.31 Å [anticuboctahedron]", "N": "6 Sc (3 at 2.23 and 3 at 2.25 Å) [NSc₆ octahedron, angles 85 to 95°]"}, "lowest_mixture_of_other_formulas": [{"formula": "ScN", "space_group": "Fm-3m", "share_of_atoms": 0.417, "formation_energy_eV_per_atom": -2.18, "structure_is_from": "the Materials Project"}, {"formula": "ScSb", "space_group": "Fm-3m", "share_of_atoms": 0.25, "formation_energy_eV_per_atom": -1.121, "structure_is_from": "the Materials Project"}, {"formula": "Sc3InN", "space_group": "Pm-3m", "share_of_atoms": 0.208, "formation_energy_eV_per_atom": -1.271, "structure_is_from": "the Materials Project"}, {"formula": "ScIn2", "space_group": "Cmmm", "share_of_atoms": 0.125, "formation_energy_eV_per_atom": -0.467, "structure_is_from": "the Materials Project"}], "energy_above_that_mixture_meV_per_atom": 138}, "notes_on_the_results": {"notes": ["Through its 3 N, each Sc shares edges with 3 Sc, and corners with 9 Sc (Sc–N–Sc 94 to 179°). That count leaves out In and Sb.", "The formation energy is relative to hcp Sc (ferromagnetic in r²SCAN, unlike the real metal; the moments lower that metal by about 40 meV per Sc atom), tetragonal In, rhombohedral Sb and N₂ molecules.", "No lower state came from starting with parallel or opposed spins."]}, "run_times": {"relaxation_and_ground_state": ["The learned potential PET-MAD, first guess at the structure, which DFT may not use (8 atoms): 16 s on 4 vCPUs (AMD EPYC).", "r²SCAN single point, 11 runs (8 atoms): from 11 s (363 k-points, light settings) to 43 s (363 k-points, spin-polarised, light settings) on 4 vCPUs (Intel Xeon), summing to 4.9 min.", "r²SCAN single point, 2 runs (16 atoms, spin-polarised, light settings): 15 s (162 k-points) and 34 s (288 k-points) on 16 vCPUs (Intel Xeon).", "r²SCAN relaxation (8 atoms, 363 k-points, 6 steps): 26 s on 4 vCPUs (Intel Xeon).", "r²SCAN relaxation (8 atoms, 900 k-points, 4 steps): 25 s on 16 vCPUs (Intel Xeon).", "r²SCAN single point with band energies (8 atoms, 432 k-points, bands at 150 k-points): 61 s on 4 vCPUs (Intel Xeon).", "r²SCAN single point with density of states (8 atoms, 162 k-points, 1,296-point k-mesh for the density of states): 23 s on 4 vCPUs (Intel Xeon).", "r²SCAN+SOC single point with density of states (8 atoms, 162 k-points, 1,296-point k-mesh for the density of states): 20 s on 16 vCPUs (Intel Xeon).", "Together these used 53 vCPU-minutes."]}}